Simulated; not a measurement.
{"formula": "TlCuMnCl5", "space_group": "C2/c", "property": "orbital make-up of the electronic states", "method": {"name": "r²SCAN+U+rVV10 (U = 1.7 eV on Mn), with Löwdin's projections of the states", "program": "our DFT code", "known_error": "In our tests on eleven compounds of Cr to Ni, VASP's U, which acts on other orbitals than our DFT code's, gave the d states 1 to 9 points more of the valence edge, in one made the lowest empty state another band's, and moved the d states' centre up by up to 0.4 eV and the anion's p down by up to 0.6 in the five where those were compared, while another choice of orbitals often changes a share by 10 to 60% of itself."}, "notes": ["Our DFT code projects the states on free atoms' orbitals, made orthogonal by Löwdin's method, and our own script averages over energy, so counts and shares are approximate.", "A shell's centre is the mean energy of the middle 80% of its filled states, over all its element's atoms, and its marks are the means around their 10% and 90% points. Its count includes its share of the bonds, so a formally empty shell has one too.", "Energies are from the valence-band top, and states are counted down to −12 eV, or −17 for Tl 6s, Tl 6p and Cl 3p. A shell may have gaps between its marks, so its centre is a mean and needn't be a level. Weight in a distant band can pull a mark far out, and the centre too.", "The U lowers the filled states of the shell that it acts on and raises the empty ones, so these figures depend on its size.", "The shares of the highest filled and the lowest empty state are means over any states that are degenerate with them. Those within 0.3 eV can differ, since a flatter band nearby can outweigh that state.", "The rest of the states lies in shells that aren't named, such as most elements' outer s, or in no orbital, as between the atoms. Most metals' empty p shells aren't projected on, so their neighbours' counts and shares take in part of that weight.", "These states are calculated without spin–orbit coupling, which would split Tl 6p.", "The remaining notes are on the crystal's structure and ground state.", "r²SCAN binds monovalent Cu in halides too weakly against divalent Cu and the metal, by 0.3 to 0.5 eV for each Cu atom in our tests against measurement. So it makes the real CuCl, CuBr and CuI unstable, and halides with less Cu too stable.", "r²SCAN+U+rVV10 can choose the wrong magnetic order, or give one to a crystal that really has none."], "caution": "The crystal's structure or ground state is in some doubt; see the notes after the results.", "values": {"filled_shells": {"Tl 6s": {"electrons_per_atom": 2.0, "centre_eV": -3.17, "lower_mark_eV": -5.0, "upper_mark_eV": -0.5}, "Tl 6p": {"electrons_per_atom": 0.8, "centre_eV": null, "lower_mark_eV": null, "upper_mark_eV": -1.6}, "Cu 3d": {"electrons_per_atom": 9.4, "centre_eV": -2.29, "lower_mark_eV": -4.2, "upper_mark_eV": -0.9}, "Mn 3d": {"electrons_per_atom": 5.2, "centre_eV": -3.38, "lower_mark_eV": -4.8, "upper_mark_eV": -1.3}, "Cl 3p": {"electrons_per_atom": 5.5, "centre_eV": -2.75, "lower_mark_eV": -4.8, "upper_mark_eV": -1.0}}, "shares_within_0.3_eV_of_the_valence_band_top_percent": {"Cl 3p": 56, "Mn 3d": 18, "Cu 3d": 17, "Tl 6s": 7, "the rest": 2}, "shares_within_0.3_eV_of_the_conduction_band_bottom_percent": {"Cu 3d": 52, "Cl 3p": 40, "Mn 3d": 3, "Tl 6s": 1, "the rest": 3}, "shares_of_the_highest_filled_state_percent": {"Cl 3p": 61, "Mn 3d": 30, "Cu 3d": 7, "the rest": 3}, "shares_of_the_lowest_empty_state_percent": {"Cu 3d": 60, "Cl 3p": 35, "Mn 3d": 1, "Tl 6p": 1, "the rest": 4}, "other_spins_edge_below_the_valence_band_top_eV": 0.3, "other_spins_edge_above_the_conduction_band_bottom_eV": 3.55, "top_and_bottom_have_opposite_spins": false}, "structure": {"cell": {"a": 7.861, "b": 11.847, "c": 9.138, "beta": 110.49}, "sites": [["Tl", "4e", 0, 0.3344, 0.25], ["Cu", "4e", 0, 0.6758, 0.25], ["Mn", "4a", 0, 0, 0], ["Cl", "4e", 0, 0.0696, 0.25], ["Cl", "8f", 0.0793, 0.2042, 0.5932], ["Cl", "8f", 0.1697, 0.4425, 0.9383]], "relaxed_in": "r²SCAN+U+rVV10 (U = 1.7 eV on Mn)", "starting_structure": "a calculated one from the Alexandria database"}, "ground_state": {"method": "r²SCAN+U+rVV10", "program": "our DFT code", "energy_above_hull_meV_per_atom": 63, "magnetic_order": "ferrimagnetic"}, "notes_on_the_results": {"notes": ["Part of Tl 6p lies far down, among the s bands, which pull its lower mark down to −15.2 eV, and can pull its centre too, which comes out at −5.72 eV, so neither is given as a value.", "The remaining notes are on the crystal's structure and ground state.", "The electrons with a U may settle in several states, and this is the lowest that a search found in this cell.", "The crystal has moments on Cu, which has no U, and in our tests on such compounds so narrow a gap in r²SCAN+U+rVV10 was typically a seventh of HSE06's."]}, "run_times": {"this_property": ["Our DFT code, r²SCAN+U+rVV10 single point with density of states (16 atoms, 100 k-points, 567-point k-mesh for the density of states, spin-polarised): 2.4 min on 16 vCPUs (Intel Xeon)."]}}